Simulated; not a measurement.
{"formula": "RuRh2Pt6", "space_group": "C2/m", "property": "band gap", "method": {"name": "HSE06, without phonons or spin–orbit coupling", "program": "dft", "known_error": "In our tests HSE06 closed several narrow gaps, of up to 0.3 eV, and an optical one of 0.75 eV. A zero can also be false where the real crystal has a lower symmetry."}, "notes": ["The remaining notes are on the crystal's structure and ground state.", "The magnetic orders were compared without spin–orbit coupling, which is strong on Ru, and can change which is lowest.", "r²SCAN can give a metal moments that are too large, or that the real one lacks, and can choose the wrong order."], "caution": "Some of these results are doubtful; see the notes after them.", "values": {"band_gap_eV": 0.0}, "structure": {"cell": {"a": 14.322, "b": 2.757, "c": 8.268, "beta": 125.23}, "sites": [["Ru", "2a", 0, 0, 0], ["Rh", "4i", 0.3366, 0, 0.6725], ["Pt", "4i", 0.0017, 0, 0.3308], ["Pt", "4i", 0.3313, 0, 0.3361], ["Pt", "4i", 0.336, 0, 0.9982]], "relaxed_in": "r²SCAN", "starting_structure": "a calculated one from the Alexandria database"}, "ground_state": {"method": "r²SCAN", "program": "dft", "energy_above_hull_meV_per_atom": 32, "band_gap_eV": 0.0, "band_gap_with_spin_orbit_eV": 0.0, "magnetic_order": "antiferromagnetic"}, "notes_on_the_results": {"notes": ["The moments change markedly in HSE06: one on Ru is 2.27 μB, against 1.01 μB in r²SCAN.", "In a metal a hybrid usually overstates the moments of d electrons, so the larger moment needn't be the right one."]}, "run_times": {"this_property": ["HSE06 single point with band energies (18 atoms, 60 k-points, bands at 13 k-points, spin-polarised): 2.4 min on 32 vCPUs (Intel Xeon).", "HSE06 single point (18 atoms, 60 k-points, spin-polarised): 2.5 min on 16 vCPUs (Intel Xeon).", "Together these used 1.9 vCPU-hours."]}}